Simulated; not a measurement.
{"formula": "TiOBr", "space_group": "Pmmn", "property": "the band gap in LAK, TASK, mTASK or HLE17, semilocal stand-ins for a hybrid", "method": {"name": "a meta-GGA made for gaps, starting from the crystal as relaxed in r²SCAN+U+rVV10 (U = 1.4 eV on Ti)", "program": "VASP 6.6.1", "settings": {"functional": "LAK"}, "run_in": "LAK", "in_general": "Each meta-GGA is self-consistent on the ground state's structure and magnetic order, without spin–orbit coupling. Against measured gaps, our mean signed errors for s–p semiconductors and for insulators over 4.5 eV were: TASK +0.1 and −0.5 eV, mTASK +0.4 and +0.5, LAK −0.2 and −2.4, HLE17 −0.3 and −1.7, and r²SCAN −0.6 and −2.5. All were low for oxides with empty d shells, and TASK averaged −0.7 in oxides and fluorides. VASP gives the levels, and our own scripts find the band edges. Any check in GPAW calls Libxc through a wrapper of our own for LAK and HLE17, and makes some of its PAW files afresh."}, "structure": {"origin_choice": 2, "cell": {"a": 3.522, "b": 3.777, "c": 8.505}, "sites": [["Ti", "2a", 0.25, 0.25, 0.1106], ["O", "2b", 0.25, 0.75, 0.0495], ["Br", "2b", 0.25, 0.75, 0.6706]], "relaxed_in": "r²SCAN+U+rVV10 (U = 1.4 eV on Ti)", "starting_structure": "a measured one from the Crystallography Open Database"}, "values": {"band_gap_in_LAK_in_eV": 0.48, "excess_of_the_least_direct_gap_over_the_band_gap_in_LAK_in_eV": 0.09}, "notes_on_the_results": {"notes": ["Band gap in LAK, by VASP, on the structure and in the magnetic order that r²SCAN+U+rVV10 gave: 0.48 eV, indirect. The least direct gap is 0.57 eV. That is in the zone of the magnetic cell, which is twice as large as the crystal's primitive cell and folds its bands. It has no U, but was started by a run in r²SCAN with one, in the ground state's filling of the d orbitals, and kept that filling.", "Band gap in r²SCAN+U+rVV10 itself, by our DFT code in the ground state: 1.30 eV, indirect.", "Moments within atomic spheres in LAK: Ti 0.67 μB (r²SCAN+U+rVV10 has 0.68)."]}, "run_times": {"this_calculation": ["VASP, LAK ground state and band-edge search, including its r²SCAN+U start (12 atoms, 40 k-points, spin-polarised): 31 min on 16 vCPUs (AMD EPYC)."]}}